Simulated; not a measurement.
{"formula": "WC", "space_group": "P-6m2", "property": "a structure, formation energy and energy above competing phases from up to four learned potentials", "method": {"name": "a look by learned potentials, starting from the crystal as relaxed in r²SCAN", "program": "UPET 0.3.1; MACE 0.3.16; ASE 3.30", "run_in": "the learned potential PET-MAD", "as_run": ["Learned potentials relaxed the crystal again, with its symmetry kept, so the structure and all values here come from their relaxations and not from DFT's. They give no moments and no gap. This is PET-MAD's structure."], "in_general": "Up to four learned potentials, and not DFT, relax the crystal, its elements and its likeliest competing phases: PET-MAD 1.6 and PET-OMATPES, which learned r²SCAN, and PET-OMat and MACE-MPA-0, which learned PBE. The first that suits it gives the values. None has dispersion or tells magnetic orders apart. For nine in ten dense, nonmagnetic crystals, volume was within 1% of r²SCAN's, and energy above competing phases within 25 meV per atom. ASE relaxes each structure, and our own scripts compare their energies. A gas is taken as a solid, with a fixed correction to r²SCAN's gas in the potentials that learned that functional."}, "notes": ["potential | learned from | space group | volume (Å³ per atom) | formation energy (eV per atom) | height above the lowest mixture (meV per atom)", "Fixed settings of the potentials' relaxations of a crystal and its competing phases, unless a run says otherwise: BFGS moves the atoms and the cell together, in steps of up to 0.15 Å, until the forces are under 0.003 eV/Å or ten energies in a row lie within 0.04 meV per atom. It stops after 300 steps, or fewer in a cell of over 20 atoms, and has then settled only if its energy moved by under 2 meV per atom in the last fifth of those steps."], "caution": "Some of these results are doubtful; see the notes after them.", "values": {"volume_in_a_learned_potential_at_its_own_relaxed_structure_in_Å³_per_atom": 10.53, "formation_energy_in_a_learned_potential_at_its_own_relaxed_structures_in_eV_per_atom": -0.176, "energy_above_competing_phases_in_a_learned_potential_at_its_own_relaxed_structures_in_meV_per_atom": -161}, "structure": {"cell": {"a": 2.912, "c": 2.836}, "sites": [["W", "1a", 0, 0, 0], ["C", "1d", "1/3", "2/3", 0.5]], "relaxed_in": "r²SCAN", "starting_structure": "a measured one from the Crystallography Open Database"}, "notes_on_the_results": {"notes": ["Learned potentials relaxed the crystal again, with its symmetry kept, so the structure and all values here come from their relaxations and not from DFT's. They give no moments and no gap. This is PET-MAD's structure.", "Relaxed WC: space group P-6m2, 2 atoms in the primitive cell, 10.53 Å³ per atom, 15.44 g/cm³", "{\"group\": \"P-6m2\", \"cell\": {\"a\": 2.92, \"c\": 2.854}, \"sites\": [[\"W\", \"1a\", 0, 0, 0], [\"C\", \"1d\", \"1/3\", \"2/3\", 0.5]]}", "Neighbours: W has 6 C at 2.21 Å and 8 W (2 at 2.85 and 6 at 2.92 Å) [WC₆ trigonal prism]. C has 6 W at 2.21 Å.", "PET-MAD | r²SCAN | P-6m2 | 10.53 | −0.176 | −161", "PET-OMATPES | r²SCAN | P-6m2 | 10.46 | −0.167 | −167", "PET-OMat | PBE | P-6m2 | 10.58 | −0.127 | −118", "MACE-MPA-0 | PBE | P-6m2 | 10.23 | −0.047 | −24", "Each potential's energies are on its own scale. It relaxed the elements too, and the listed phases that were likeliest to compete: 4 compounds of other formulas. In PET-MAD the energy above these competing phases is −161 meV per atom, which is the height above the mixture.", "In PET-MAD and PET-OMat, the lowest mixture is 75% W₂C (from the Materials Project, space group Pnnm) and 25% elemental C (space group P6_3/mmc), by atoms. In PET-OMATPES, it is 50% elemental C (space group P6_3/mmc) and 50% elemental W (space group Im-3m), by atoms. In MACE-MPA-0, it is 75% W₂C (from the Materials Project, space group P-31m) and 25% elemental C (space group P6_3/mmc), by atoms.", "The two that learned PBE differ by over 40 meV per atom in a height, although their atoms are arranged alike, so at least one of them is far off here.", "Relaxing the crystal took 4 steps in PET-MAD, 4 steps in PET-OMATPES (from PET-MAD's result), 5 steps in PET-OMat and 4 steps in MACE-MPA-0."]}, "run_times": {"this_calculation": ["The learned potentials MACE-MPA-0, PET-MAD, PET-OMat and PET-OMATPES, relaxation in each, 9 runs: from 16 s (2 atoms) to 38 s (26 atoms) on 4 vCPUs (AMD EPYC), summing to 4.0 min."]}}